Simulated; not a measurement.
{"formula": "CsZn4As2P", "space_group": "P4/mmm", "property": "relaxed structure and formation energy", "method": {"name": "r²SCAN", "program": "dft", "known_error": "On compounds other than oxides and halides in our tests, it missed measured formation enthalpies by 0.06 eV per atom and volumes by 1.6% on average. Its competing phases and elements may have used any of our builds. Put on one zero, their energies agreed within 0.13 meV per atom in nine of ten, but about one magnetic run in fifty ended in another state."}, "notes": ["A learned potential took the relaxation's first steps, and DFT finished it. No distortion of lower symmetry was looked for, except any that an order of spins or orbitals brings, so the crystal may be unstable against one.", "The hull is built from a list of measured and predicted phases of these elements, in the same method. Most of those were relaxed by a learned potential and then loosely by DFT, which in a few left the potential's cell as it was.", "Our list of phases has no other structure of this formula, so none was compared."], "caution": "Some of these results are doubtful; see the notes after them.", "values": {"formation_energy_eV_per_atom": -0.414, "energy_above_hull_meV_per_atom": 0, "cohesive_energy_eV_per_atom": 2.38, "band_gap_eV": 0.06, "gap_is_direct": true, "least_direct_gap_eV": 0.06, "density_g_per_cm3": 5.29, "volume_Å3_per_atom": 22.56, "magnetic_order": "none", "dimensions_of_bonding": 3, "is_polar": false, "nearest_neighbours_Å": {"Zn–As": 2.48, "Zn–P": 2.58, "Cs–As": 3.76}, "neighbours": {"Cs": "8 As at 3.76 Å [CsAs₈ cube]", "Zn": "2 As at 2.48 Å, 2 P at 2.58 Å and 5 Zn (4 at 2.92 and 1 at 3.10 Å) [ZnAs₂P₂ tetrahedron, angles 106 to 113°]", "As": "4 Zn at 2.48 Å and 4 Cs at 3.76 Å", "P": "8 Zn at 2.58 Å"}, "lowest_mixture_of_other_formulas": [{"formula": "CsZn4As3", "space_group": "P4/mmm", "share_of_atoms": 0.667, "formation_energy_eV_per_atom": -0.407, "structure_is_from": "the Materials Project"}, {"formula": "CsZn4P3", "space_group": "P4/mmm", "share_of_atoms": 0.333, "formation_energy_eV_per_atom": -0.419, "structure_is_from": "the Materials Project"}], "energy_above_that_mixture_meV_per_atom": -3}, "structure": {"cell": {"a": 4.131, "c": 10.577}, "sites": [["Cs", "1a", 0, 0, 0], ["Zn", "4i", 0, 0.5, 0.3533], ["As", "2h", 0.5, 0.5, 0.2238], ["P", "1b", 0, 0, 0.5]], "relaxed_in": "r²SCAN", "before_relaxation": {"source": "a calculated one, made by putting other elements into a structure from the Materials Project or the Crystallography Open Database and relaxing it with the learned potential PET-OMat", "space_group": "P4/mmm", "cell": {"a": 4.208, "c": 10.564}, "sites": [["Cs", "1a", 0, 0, 0], ["Zn", "4i", 0, 0.5, 0.3562], ["As", "2h", 0.5, 0.5, 0.2247], ["P", "1b", 0, 0, 0.5]]}}, "notes_on_the_results": {"notes": ["With a gap as narrow as this crystal's, r²SCAN can put the wrong valley lowest, as it does in Ge.", "Through its 2 As and 2 P, Zn shares edges with 5 Zn, and corners with 10 Zn (Zn–As/P–Zn 106 to 180°). That count leaves out Cs.", "The formation energy is relative to bcc Cs, hcp Zn, black As (not its usual form) and black P (measured enthalpies usually start from red P or else from white P, which lies higher).", "The relaxed crystal is itself among the listed phases, one from OQMD.", "No lower state came from starting with parallel spins.", "The band gap is direct, at Γ.", "In r²SCAN, a gap as narrow as this crystal's is often half the real one, or less."]}, "run_times": {"relaxation_and_ground_state": ["The learned potential PET-MAD, first guess at the structure, which DFT may not use (8 atoms): 10 s on 4 vCPUs (AMD EPYC).", "r²SCAN single point, 5 runs (8 atoms): from 7 s (196 k-points, light settings) to 16 s (486 k-points) on 4 vCPUs (AMD EPYC), summing to 52 s.", "r²SCAN relaxation (8 atoms, 200 k-points, 5 steps): 16 s on 4 vCPUs (AMD EPYC).", "r²SCAN single point with band energies, 3 runs (8 atoms, 256 k-points): from 9 s (bands at 3 k-points) to 17 s (bands at 126 k-points) on 4 vCPUs (AMD EPYC), summing to 36 s.", "Together these used 7.6 vCPU-minutes."]}}